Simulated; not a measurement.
{"material": "amorphous SiO₂/largely crystalline HfO₂ with an oxide layer of 50% Ac and 50% Zr", "family": "dipole layers between amorphous silica and largely crystalline hafnia", "design": {"dopant": "Zr", "codopant": "Ac", "share": 50}, "added_cations_1e14_per_cm2": {"Ac": 3.63, "Zr": 3.63}, "method": "Learned potentials made this structure. NEP89 quenched the two films, and PET-MAD relaxed them, and then, with every mass set to 25 u, melted the middle of the stack at 5000 K, held it at 3200 K for 4.5 ps, cooled it to 1400 K in 9 ps and then to 100 K, and relaxed it. r²SCAN at 500 eV (PAW, Γ point, dipole correction) then relaxed it for up to 12 steps, towards 0.12 eV/Å. Atoms tagged 0 stayed where the potentials put them, and those tagged 2 moved as one body. The undoped stacks' and crystalline oxides' values were calculated beforehand in the DFT code, with the same PAW files. A threshold shift is the vacuum step of a blank, which is the same stack with a layer of HfO₂, less this stack's.", "check_against_measurements": "This method missed its check: for six elements, differences between mean shifts were 0.32 V off, where 0.25 was allowed and predicting no change gives 0.44. That supports a large change's direction, and not its size. The other quantities are unchecked. No measured shift was compared for Ac. No measured shift was compared for Zr.", "limits": "There is no silicon channel, gate metal or fixed charge, and the layer was put at the interface by hand. The potentials have no explicit long-range electrostatics. PET-MAD's energies favour large dipoles more than r²SCAN's do, so it probably exaggerates differences between layers. The slab's free faces can set its gap. The melt's height is fixed by an assumed volume for each oxide, which the added thickness mostly repeats.", "note": "This is one small glass. Its step scatters from glass to glass by 0.6 to 1.2 V, depending on the layer, so only the mean of many is a prediction. A state's shares are as the DFT code divides it among the atoms, and another division would give other shares.", "zero_of_the_shifts": "The blank only adds HfO₂ to HfO₂, which should shift nothing, yet its vacuum step lies 0.26 ± 0.05 V from that of the stack with no layer, for an unknown cause. So the zero of these shifts is unsure by about that much, and those from the blank were mostly more negative than the measured ones.", "threshold_shift_of_all_cells_V": {"mean": -0.488, "standard_error": 0.071, "cells": 126, "mean_from_the_stack_with_no_layer": -0.225}, "r2SCAN": {"vacuum_step_hafnia_less_silica_eV": -1.183, "slab_gap_eV": 3.667, "highest_filled_state_shares": {"O": 0.95, "Si": 0.01, "Hf": 0.0, "Ac": 0.03, "Zr": 0.01}, "lowest_empty_state_shares": {"O": 0.39, "Si": 0.0, "Hf": 0.61, "Ac": 0.0, "Zr": 0.0}, "threshold_shift_V": -0.443, "largest_force_left_eV_per_angstrom": 0.08, "dopants": {"Ac": {"effective_coordination_number": 5.41, "oxygen_bond_angstrom": 2.511, "share_of_its_oxygens_on_Si": 0.16, "share_of_its_oxygens_on_Hf": 0.63}, "Zr": {"effective_coordination_number": 5.04, "oxygen_bond_angstrom": 2.068, "share_of_its_oxygens_on_Si": 0.18, "share_of_its_oxygens_on_Hf": 0.59}}, "Si_O_Si_bridges": 45, "oxygens_on_one_Si": 6, "O_O_bonds": 0}, "structure_from_the_learned_potentials": {"cell_angstrom": [10.5, 10.5, 30.0], "elements": "O Si O O O O O O O O O O O Si Si Si O O Si Si O O O O Si Si O Si Si O Si O Si O O O O Si O Si Si O O O Si O O O O O Si O O O O O O O Si O Si O Si O O Si Si Si Si O O O O Hf O O O Hf O O O Hf O O Hf O O Hf Hf O O Hf O O O O Hf O O O O Hf Hf O Hf O Hf Hf O Hf O O O Hf O O Hf O O Hf O O O Hf Hf O Hf O O O O Hf Hf O O Hf O O O O O Hf O O O O O O O O O Ac O Zr Ac O Zr Zr O O O Ac Zr O O Ac", "tags": "1001100011101111001100100000111001101100011111010110100111100001110011001211212221112211222111111221212222212112122211212211211122122112211122211111111111111111111111", "positions_angstrom": [[0.374, 2.154, 12.622], [8.002, 7.991, 6.263], [7.133, 3.147, 7.634], [7.753, 6.629, 9.769], [2.108, 6.138, 11.146], [8.863, 3.274, 5.726], [6.727, 7.056, 5.876], [1.797, 2.548, 8.713], [10.219, 7.346, 12.101], [4.542, 5.964, 17.193], [1.745, 6.76, 13.733], [3.029, 1.208, 6.799], [10.249, 9.996, 12.354], [6.625, 10.083, 11.993], [10.139, 3.482, 11.93], [5.824, 6.619, 16.369], [7.755, 9.486, 5.602], [6.931, 1.698, 5.377], [4.255, 2.922, 11.663], [3.792, 10.492, 11.837], [6.109, 5.636, 8.009], [7.339, 0.576, 7.738], [10.484, 3.493, 10.366], [2.779, 5.827, 8.615], [5.842, 5.8, 6.422], [6.678, 1.872, 8.504], [9.803, 2.257, 8.182], [6.895, 0.259, 6.179], [4.921, 9.229, 9.673], [5.377, 8.135, 15.903], [1.008, 6.312, 12.407], [10.271, 7.116, 8.394], [10.006, 3.238, 6.864], [2.279, 0.24, 12.435], [4.156, 1.397, 11.078], [5.298, 10.439, 6.181], [4.912, 5.894, 10.351], [7.241, 2.466, 11.521], [10.113, 4.796, 7.309], [2.876, 5.554, 7.015], [8.895, 7.682, 9.053], [7.268, 2.149, 9.96], [5.873, 3.282, 11.875], [6.186, 9.987, 10.413], [9.392, 8.724, 11.785], [8.498, 3.349, 12.075], [8.03, 8.326, 7.848], [3.438, 3.922, 10.685], [1.516, 6.285, 6.43], [6.523, 0.857, 15.671], [0.762, 0.682, 11.944], [4.183, 9.732, 8.347], [7.269, 1.051, 12.308], [0.881, 2.665, 6.214], [4.234, 6.1, 6.291], [9.287, 8.777, 10.167], [6.149, 5.676, 15.117], [3.73, 9.246, 10.794], [3.289, 5.492, 10.18], [3.01, 3.944, 6.822], [10.464, 6.344, 6.97], [6.355, 4.455, 5.607], [4.367, 0.51, 7.385], [0.247, 4.8, 12.635], [0.563, 0.937, 10.339], [6.141, 6.456, 9.386], [2.219, 2.569, 7.133], [7.271, 3.165, 6.021], [0.382, 2.258, 9.398], [5.56, 7.908, 9.108], [9.401, 7.14, 5.964], [5.075, 1.674, 8.287], [9.083, 1.831, 18.857], [9.09, 10.119, 24.195], [3.842, 2.078, 20.863], [3.821, 10.029, 20.792], [5.59, 8.655, 22.802], [9.318, 6.02, 20.601], [2.09, 0.878, 22.615], [2.091, 3.404, 22.803], [7.341, 0.912, 24.571], [7.476, 8.4, 19.032], [2.111, 7.216, 18.927], [9.121, 7.121, 18.88], [7.34, 7.537, 23.091], [3.839, 6.163, 24.562], [7.204, 6.747, 17.316], [1.997, 0.253, 17.184], [2.091, 10.12, 24.196], [3.842, 8.971, 24.622], [9.088, 0.873, 22.612], [5.47, 0.748, 20.338], [1.206, 1.674, 15.844], [9.405, 9.525, 19.428], [0.192, 6.824, 17.014], [7.44, 7.071, 20.922], [7.43, 3.211, 19.036], [3.841, 0.913, 24.566], [2.091, 8.653, 22.804], [7.385, 2.055, 20.935], [5.591, 6.129, 22.61], [2.107, 5.861, 20.461], [3.84, 2.288, 23.096], [9.09, 3.398, 22.806], [5.591, 4.872, 24.192], [7.337, 3.723, 24.621], [3.839, 7.539, 23.093], [0.381, 3.332, 19.184], [7.339, 8.971, 24.618], [3.617, 8.675, 19.233], [1.952, 1.836, 18.656], [0.342, 3.72, 24.621], [6.32, 4.738, 19.598], [5.591, 10.122, 24.195], [9.092, 8.65, 22.803], [0.338, 6.161, 24.571], [8.909, 0.637, 20.502], [3.692, 7.372, 20.982], [9.094, 6.122, 22.61], [2.253, 0.857, 20.517], [2.085, 6.127, 22.612], [3.841, 3.722, 24.621], [0.415, 4.65, 20.829], [0.356, 8.274, 18.513], [0.34, 7.533, 23.096], [7.116, 10.009, 20.37], [5.451, 6.224, 20.545], [2.985, 8.918, 17.176], [0.341, 8.97, 24.623], [7.34, 6.164, 24.563], [5.841, 2.037, 18.801], [2.09, 4.871, 24.194], [7.339, 2.285, 23.097], [0.349, 7.298, 20.886], [3.881, 4.94, 20.457], [0.341, 2.285, 23.095], [5.59, 3.405, 22.801], [1.73, 9.816, 19.273], [1.883, 4.572, 18.801], [0.337, 1.77, 20.851], [5.593, 0.879, 22.614], [9.091, 4.87, 24.195], [0.338, 0.91, 24.567], [7.19, 9.582, 17.511], [4.71, 10.328, 18.523], [7.817, 8.986, 12.321], [9.204, 5.066, 15.275], [0.284, 9.686, 17.006], [4.547, 3.219, 15.991], [9.002, 2.284, 14.923], [5.132, 10.098, 12.765], [4.106, 3.726, 18.329], [1.975, 4.192, 15.255], [8.972, 5.577, 17.164], [6.757, 3.455, 14.874], [7.529, 3.772, 17.144], [5.318, 10.053, 16.534], [0.012, 3.514, 15.306], [10.338, 3.772, 17.249], [3.583, 0.659, 15.929], [3.697, 2.849, 13.161], [2.405, 6.618, 15.985], [3.063, 2.49, 15.015], [5.509, 7.792, 19.226], [9.054, 4.552, 19.22], [8.767, 0.653, 16.581]]}, "structure_after_r2SCAN": {"cell_angstrom": [10.5, 10.5, 30.0], "elements": "O Si O O O O O O O O O O O Si Si Si O O Si Si O O O O Si Si O Si Si O Si O Si O O O O Si O Si Si O O O Si O O O O O Si O O O O O O O Si O Si O Si O O Si Si Si Si O O O O Hf O O O Hf O O O Hf O O Hf O O Hf Hf O O Hf O O O O Hf O O O O Hf Hf O Hf O Hf Hf O Hf O O O Hf O O Hf O O Hf O O O Hf Hf O Hf O O O O Hf Hf O O Hf O O O O O Hf O O O O O O O O O Ac O Zr Ac O Zr Zr O O O Ac Zr O O Ac", "tags": "1001100011101111001100100000111001101100011111010110100111100001110011001211212221112211222111111221212222212112122211212211211122122112211122211111111111111111111111", "positions_angstrom": [[0.326, 2.126, 12.599], [8.002, 7.991, 6.263], [7.133, 3.147, 7.634], [7.75, 6.633, 9.762], [2.072, 6.099, 11.132], [8.863, 3.274, 5.726], [6.727, 7.056, 5.876], [1.797, 2.548, 8.713], [10.123, 7.306, 11.995], [4.257, 6.413, 17.17], [1.635, 6.934, 13.638], [3.029, 1.208, 6.799], [10.214, 9.974, 12.336], [6.592, 10.09, 11.994], [10.115, 3.473, 11.933], [5.541, 7.068, 16.345], [7.755, 9.486, 5.602], [6.931, 1.698, 5.377], [4.208, 2.956, 11.682], [3.76, 10.493, 11.855], [6.109, 5.636, 8.009], [7.339, 0.576, 7.738], [10.513, 3.496, 10.376], [2.779, 5.827, 8.615], [5.842, 5.8, 6.422], [6.678, 1.872, 8.504], [9.803, 2.257, 8.182], [6.895, 0.259, 6.179], [4.908, 9.235, 9.682], [5.073, 8.583, 15.89], [0.944, 6.334, 12.362], [10.271, 7.116, 8.394], [10.006, 3.238, 6.864], [2.237, 0.216, 12.431], [4.108, 1.42, 11.139], [5.298, 10.439, 6.181], [4.897, 5.91, 10.35], [7.211, 2.467, 11.534], [10.113, 4.796, 7.309], [2.876, 5.554, 7.015], [8.895, 7.682, 9.053], [7.236, 2.152, 9.966], [5.838, 3.28, 11.888], [6.16, 10.011, 10.411], [9.341, 8.719, 11.752], [8.477, 3.367, 12.009], [8.03, 8.326, 7.848], [3.45, 3.915, 10.619], [1.516, 6.285, 6.43], [6.222, 1.269, 15.618], [0.729, 0.666, 11.93], [4.183, 9.732, 8.347], [7.263, 1.043, 12.299], [0.881, 2.665, 6.214], [4.234, 6.1, 6.291], [9.249, 8.818, 10.134], [5.883, 6.148, 15.083], [3.711, 9.261, 10.79], [3.276, 5.49, 10.176], [3.01, 3.944, 6.822], [10.464, 6.344, 6.97], [6.355, 4.455, 5.607], [4.367, 0.51, 7.385], [0.196, 4.807, 12.658], [0.548, 0.923, 10.322], [6.134, 6.463, 9.389], [2.219, 2.569, 7.133], [7.271, 3.165, 6.021], [0.383, 2.259, 9.403], [5.559, 7.918, 9.114], [9.401, 7.14, 5.964], [5.075, 1.674, 8.287], [8.748, 2.237, 18.842], [8.758, 10.536, 24.204], [3.51, 2.512, 20.883], [3.502, 10.466, 20.809], [5.258, 9.072, 22.811], [8.992, 6.457, 20.608], [1.758, 1.295, 22.624], [1.759, 3.821, 22.812], [7.008, 1.329, 24.58], [7.159, 8.835, 19.027], [1.795, 7.656, 18.942], [8.807, 7.54, 18.888], [7.007, 7.954, 23.1], [3.506, 6.58, 24.572], [6.909, 7.213, 17.302], [1.702, 0.69, 17.207], [1.758, 10.538, 24.205], [3.509, 9.388, 24.632], [8.756, 1.29, 22.621], [5.144, 1.196, 20.333], [0.913, 2.083, 15.863], [9.082, 9.948, 19.448], [-0.114, 7.271, 17.025], [7.118, 7.505, 20.939], [7.12, 3.638, 19.006], [3.508, 1.33, 24.575], [1.758, 9.07, 22.813], [7.059, 2.492, 20.945], [5.259, 6.546, 22.619], [1.783, 6.294, 20.467], [3.508, 2.705, 23.105], [8.758, 3.816, 22.816], [5.258, 5.289, 24.201], [7.005, 4.14, 24.63], [3.506, 7.956, 23.102], [0.058, 3.771, 19.207], [7.007, 9.388, 24.627], [3.305, 9.109, 19.252], [1.635, 2.274, 18.674], [0.009, 4.137, 24.63], [6.001, 5.166, 19.6], [5.259, 10.539, 24.204], [8.76, 9.067, 22.812], [0.005, 6.578, 24.58], [8.57, 1.072, 20.493], [3.371, 7.811, 20.999], [8.761, 6.539, 22.62], [1.93, 1.288, 20.524], [1.752, 6.544, 22.622], [3.508, 4.139, 24.63], [0.085, 5.088, 20.855], [0.045, 8.703, 18.522], [0.007, 7.95, 23.106], [6.78, 10.452, 20.361], [5.136, 6.652, 20.543], [2.693, 9.349, 17.196], [0.008, 9.387, 24.632], [7.007, 6.581, 24.572], [5.522, 2.476, 18.806], [1.758, 5.288, 24.204], [7.007, 2.702, 23.106], [0.024, 7.727, 20.916], [3.558, 5.388, 20.468], [0.008, 2.702, 23.104], [5.258, 3.822, 22.81], [1.418, 10.25, 19.287], [1.549, 5.013, 18.828], [0.005, 2.207, 20.868], [5.26, 1.296, 22.623], [8.758, 5.287, 24.204], [0.006, 1.327, 24.576], [6.894, 10.039, 17.524], [4.384, 10.772, 18.54], [7.777, 8.98, 12.304], [8.952, 5.536, 15.282], [0.008, 10.109, 17.021], [4.272, 3.616, 15.959], [8.773, 2.757, 14.849], [5.106, 10.099, 12.765], [3.793, 4.169, 18.326], [1.723, 4.574, 15.288], [8.664, 6.013, 17.165], [6.47, 3.905, 14.837], [7.218, 4.237, 17.137], [5.037, 10.497, 16.539], [-0.25, 3.98, 15.342], [10.013, 4.205, 17.28], [3.287, 1.069, 15.948], [3.591, 3.043, 13.153], [2.16, 7.102, 15.974], [2.798, 2.881, 15.008], [5.193, 8.22, 19.233], [8.726, 4.967, 19.262], [8.516, 1.041, 16.481]]}, "run_times": ["melt and quench of 2 cells with the learned potential PET-MAD, 64 runs (166 atoms): 3,029 to 5,940 s each on 4 vCPUs (AMD EPYC, Intel Xeon).", "r²SCAN relaxation, 128 runs (166 atoms): 300 to 3,095 s each on 16 vCPUs (AMD EPYC, Intel Xeon).", "HSE06 single point, 4 runs (166 atoms): 790 to 1,558 s each on 16 vCPUs (AMD EPYC, Intel Xeon)."]}